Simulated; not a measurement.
{"formula": "BaHo2CoO5", "space_group": "Pnma", "property": "refractive index and optical absorption", "method": {"name": "r²SCAN+U by independent particles, moved to HSE06's gap, without excitons, local fields, phonons or spin–orbit coupling", "program": "our DFT code", "known_error": "We have no test on magnets or with 4f electrons held in the core, and in our tests on 54 other crystals with direct gaps over 1.2 eV, it missed the refractive index measured below the gap by 3% on average."}, "notes": ["In a magnet one shift for all transitions is crude, and those within an ion's own shell, which colour many such crystals, are missing. The 4f electrons of Ho are held in the core, so every transition from or to them is missing, and the real crystal can absorb light below these onsets.", "The onsets share the error of HSE06's gap. In our tests on 44 magnetic insulators of 3d metals, HSE06 missed the measured gap, mostly an edge of absorption, by 0.7 eV on average, and was usually too wide.", "The remaining notes are on the crystal's structure and ground state.", "Ho is calculated as trivalent, with its 4f electrons held in the core, so their moment and levels are left out. Its PAW file is pslibrary's, regenerated with an added f projector that was set by agreement with VASP.", "In our tests on oxides, the gap in r²SCAN with a U missed measured ones by 0.5 eV on average, and was about as often too wide as too narrow.", "r²SCAN+U can choose the wrong magnetic order, or give one to a crystal that really has none."], "caution": "Some of these results are doubtful; see the notes after them.", "values": {"refractive_index_at_long_wavelengths": 2.02, "electronic_permittivity": 4.08, "refractive_index_at_589_nm": 2.06, "refractive_index_at_589_nm_by_polarisation": {"along a": 2.08, "along b": 2.04, "along c": 2.06}, "birefringence_at_long_wavelengths": 0.035, "birefringence_at_589_nm": 0.04, "abbe_number": 35, "onset_of_direct_absorption_at_1_per_μm_eV": 4.0, "onset_above_band_gap_eV": 0.13, "onset_of_direct_absorption_at_10_per_μm_eV": 5.28, "direct_absorption_at_589_nm_per_μm": 0, "efficiency_of_an_ideal_solar_cell_0.5_μm_thick_by_direct_absorption_percent": 0.0}, "structure": {"cell": {"a": 12.227, "b": 5.692, "c": 7.03}, "sites": [["Ba", "4c", 0.0992, 0.25, 0.0789], ["Ho", "4c", 0.2083, 0.25, 0.6211], ["Ho", "4c", 0.4256, 0.25, 0.9016], ["Co", "4c", 0.3468, 0.25, 0.307], ["O", "4c", 0.3977, 0.25, 0.577], ["O", "8d", 0.0654, 0.5029, 0.6665], ["O", "8d", 0.2247, 0.4991, 0.3618]], "relaxed_in": "r²SCAN+U (U = 2.3 eV on Co)", "starting_structure": "a measured one from the Crystallography Open Database"}, "ground_state": {"method": "r²SCAN+U", "program": "our DFT code", "energy_above_hull_meV_per_atom": 0, "magnetic_order_without_4f_moments": "antiferromagnetic"}, "notes_on_the_results": {"notes": ["Every transition is moved up by 0.95 eV, which makes the least direct gap 3.88 eV, as in HSE06. That is also its band gap, to within 0.02 eV.", "The transition across r²SCAN+U's least direct gap is forbidden or nearly so: its Kane energy 2|p|²/m is under 0.01 eV. The first transition at that point whose mean Kane energy is 1 eV or more lies 2.16 eV higher.", "Some polarisation reaches 1 per μm at 3.95 eV, and at 4.16 eV all of them do, a spread of 0.21 eV. By axis, it is first reached at 3.95 eV along a, 4.07 eV along b and 4.15 eV along c.", "Up to 11 eV, the mean ε₂, smoothed by 0.1 eV, has peaks of 0.41 at 4.3 eV and 5.5 at 9.1 eV.", "The order of its spins splits polarisations that the given structure makes alike, so the spread of the onsets is unsure, and the birefringence may owe something to that order.", "The remaining notes are on the crystal's structure and ground state.", "Learned potentials relaxed some other structures of this formula and put them higher, and DFT didn't calculate them, so one may still be lower."]}, "run_times": {"this_property": ["Our DFT code, HSE06 single point with band energies (72 atoms, 4 k-points, bands at 5 k-points, spin-polarised): 65 min on 32 vCPUs (AMD EPYC).", "Our DFT code, r²SCAN+U single point with independent-particle optics (72 atoms, 48 k-points, 686 bands, k·p interpolation between the k-points, spin-polarised): 9.2 min on 16 vCPUs (AMD EPYC).", "Our DFT code, r²SCAN+U single point with independent-particle optics (72 atoms, 48 k-points, 1 k-point for the optics, 271 empty bands, spin-polarised): 13 min on 16 vCPUs (AMD EPYC).", "Together these used 40 vCPU-hours."]}}